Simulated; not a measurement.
{"material": "amorphous SiO₂/largely crystalline HfO₂ with an oxide layer of 75% Dy and 25% Na", "family": "dipole layers between amorphous silica and largely crystalline hafnia", "design": {"dopant": "Na", "codopant": "Dy", "share": 75}, "added_cations_1e14_per_cm2": {"Dy": 5.44, "Na": 1.81}, "method": "Learned potentials made this structure. NEP89 quenched the two films, and PET-MAD relaxed them, and then, with every mass set to 25 u, melted the middle of the stack at 5000 K, held it at 3200 K for 4.5 ps, cooled it to 1400 K in 9 ps and then to 100 K, and relaxed it. r²SCAN in our DFT code at 500 eV (PAW, Γ point, dipole correction) then relaxed it for up to 12 steps, towards 0.12 eV/Å. Atoms tagged 0 stayed where the potentials put them, and those tagged 2 moved as one body. The undoped stacks' and crystalline oxides' values were calculated beforehand in our DFT code, with the same PAW files. A threshold shift is the vacuum step of a blank, which is the same stack with a layer of HfO₂, less this stack's. The learned potential is poor for open 4f shells, so it melted Y in place of Dy, and only the DFT relaxation tells the two apart. There Dy is trivalent, with its 4f electrons held in the core, so their levels are left out of the gap.", "check_against_measurements": "This method missed its check: for six elements, differences between mean shifts were 0.32 V off, where 0.25 was allowed and predicting no change gives 0.44. That supports a large change's direction, and not its size. The other quantities are unchecked. Measured with Dy alone, in other stacks: about −0.25 V from a 1 nm cap, of which an unknown share reached the interface (Van Elshocht et al., Journal of Vacuum Science and Technology B 27, 209, 2009). No measured shift was compared for Na.", "limits": "There is no silicon channel, gate metal or fixed charge, and the layer was put at the interface by hand. The potentials have no explicit long-range electrostatics. PET-MAD's energies favour large dipoles more than r²SCAN's do, so it probably exaggerates differences between layers. The slab's free faces can set its gap. The melt's height is fixed by an assumed volume for each oxide, which the added thickness mostly repeats.", "note": "This is one small glass. Its step scatters from glass to glass by 0.6 to 1.2 V, depending on the layer, so only the mean of many is a prediction. A state's shares are as our DFT code divides it among the atoms, and another division would give other shares.", "caution": "Some of these results are doubtful; see the notes after them.", "zero_of_the_shifts": "The blank only adds HfO₂ to HfO₂, which should shift nothing, yet its vacuum step lies 0.26 ± 0.05 V from that of the stack with no layer, for an unknown cause. So the zero of these shifts is unsure by about that much, and those from the blank were mostly more negative than the measured ones.", "threshold_shift_of_all_cells_V": {"mean": -0.84, "standard_error": 0.089, "cells": 127, "mean_from_the_stack_with_no_layer": -0.579}, "r2SCAN": {"vacuum_step_hafnia_less_silica_eV": 0.912, "slab_gap_eV": 3.25, "highest_filled_state_shares": {"O": 0.96, "Si": 0.0, "Hf": 0.04, "Na": 0.0, "Dy": 0.0}, "lowest_empty_state_shares": {"O": 0.69, "Si": 0.27, "Hf": 0.0, "Na": 0.03, "Dy": 0.01}, "threshold_shift_V": -2.589, "largest_force_left_eV_per_angstrom": 0.09, "dopants": {"Dy": {"effective_coordination_number": 5.62, "oxygen_bond_angstrom": 2.242, "share_of_its_oxygens_on_Si": 0.35, "share_of_its_oxygens_on_Hf": 0.81}, "Na": {"effective_coordination_number": 2.91, "oxygen_bond_angstrom": 2.253, "share_of_its_oxygens_on_Si": 0.5, "share_of_its_oxygens_on_Hf": 0.5}}, "Si_O_Si_bridges": 43, "oxygens_on_one_Si": 10, "O_O_bonds": 0}, "structure_from_the_learned_potentials": {"cell_angstrom": [10.5, 10.5, 29.0], "elements": "O O O O Si O O Si Si Si O O Si O O O O Si Si O O O O O Si Si O Si O O O O O Si Si Si O Si Si Si Si O O O O O O Si O O O O O O O O O O Si Si Si O O Si O O Si O O O Si O O O Hf O O Hf O O O Hf O O Hf O Hf Hf O O O O Hf Hf Hf O O O Hf Hf O O O O O O O Hf Hf Hf Hf O O Hf Hf O O O O Hf O O Hf Hf O Hf O Hf O O O Hf O O O O O O Hf O O O O O O O O O O Na Dy Dy Dy Dy O O Na Dy O Dy O O", "tags": "010010111110011101101110100110101000000001110010011010100001000001101110212112121222212221121112211222222211111112221111121121121212121222221211111111111111111111", "positions_angstrom": [[6.782, 2.084, 7.52], [7.947, 8.386, 10.884], [2.41, 1.189, 8.318], [6.141, 0.869, 5.28], [2.17, 5.351, 12.278], [6.708, 7.78, 6.549], [5.815, 7.372, 12.078], [10.488, 2.062, 11.02], [0.074, 5.084, 9.864], [6.89, 8.694, 12.126], [1.839, 3.285, 15.377], [4.824, 8.987, 5.401], [7.979, 6.825, 6.967], [4.986, 2.09, 12.021], [4.557, 6.184, 9.96], [1.411, 5.498, 10.8], [10.348, 5.186, 8.202], [2.421, 0.493, 9.773], [8.32, 7.136, 9.878], [9.706, 1.882, 7.923], [1.455, 1.377, 10.682], [2.769, 8.384, 15.383], [10.309, 3.544, 10.293], [5.014, 4.557, 7.717], [5.232, 0.751, 11.113], [10.426, 5.354, 6.587], [1.465, 5.712, 6.135], [2.079, 4.841, 15.026], [2.046, 9.406, 9.421], [2.702, 5.34, 8.413], [1.223, 5.164, 13.608], [10.083, 3.88, 6.03], [10.314, 2.13, 12.576], [9.359, 0.531, 8.757], [7.016, 2.098, 5.907], [4.957, 0.007, 6.009], [5.346, 5.989, 5.459], [6.513, 0.741, 8.377], [1.21, 9.049, 8.041], [5.143, 7.518, 6.068], [9.977, 2.309, 6.376], [7.078, 6.099, 10.104], [5.141, 9.235, 15.282], [3.68, 5.039, 14.837], [9.336, 6.486, 6.091], [7.905, 10.429, 8.396], [3.791, 0.244, 10.583], [2.366, 6.455, 7.286], [0.948, 1.643, 6.041], [5.976, 10.014, 11.826], [6.1, 1.206, 9.847], [7.331, 5.355, 7.156], [3.94, 9.467, 17.672], [8.602, 1.874, 5.567], [4.169, 3.585, 9.963], [1.222, 7.476, 7.831], [6.362, 3.542, 5.507], [3.753, 7.246, 6.932], [2.174, 0.802, 6.721], [5.782, 6.096, 11.053], [5.979, 4.816, 6.437], [10.334, 9.829, 8.316], [5.356, 10.391, 7.606], [4.13, 4.898, 9.034], [1.809, 9.721, 6.693], [3.103, 6.638, 12.511], [4.449, 3.555, 11.577], [3.577, 0.885, 5.901], [9.451, 1.003, 10.295], [5.581, 4.714, 11.882], [3.72, 9.582, 16.006], [8.545, 7.534, 8.287], [7.579, 5.549, 21.893], [9.37, 1.7, 20.012], [2.327, 6.668, 22.19], [2.326, 6.896, 19.971], [5.945, 4.16, 16.275], [9.329, 1.416, 22.191], [0.763, 9.544, 17.676], [7.577, 8.075, 21.701], [9.298, 4.223, 20.033], [4.077, 4.084, 23.29], [4.069, 2.828, 21.707], [5.828, 8.041, 23.653], [2.327, 1.419, 22.191], [7.584, 1.718, 18.115], [5.829, 6.667, 22.185], [4.077, 9.334, 23.288], [2.33, 5.234, 23.72], [5.922, 1.555, 16.03], [2.96, 0.515, 16.002], [0.574, 8.074, 21.704], [7.489, 8.204, 19.517], [2.314, 0.426, 18.283], [4.089, 3.085, 19.591], [5.831, 5.233, 23.713], [0.576, 2.825, 21.709], [8.691, 3.713, 14.93], [7.536, 2.762, 16.27], [5.828, 1.417, 22.19], [9.328, 2.789, 23.661], [2.325, 8.041, 23.659], [5.828, 10.481, 23.716], [2.329, 10.483, 23.717], [4.077, 0.302, 21.897], [7.577, 2.825, 21.705], [2.351, 4.196, 19.864], [5.81, 5.507, 17.736], [7.605, 3.032, 19.631], [0.584, 2.987, 19.612], [4.137, 8.155, 19.525], [5.801, 9.37, 19.623], [2.354, 9.442, 19.709], [0.577, 9.33, 23.288], [7.578, 9.329, 23.286], [9.328, 10.48, 23.718], [4.12, 6.755, 17.992], [0.747, 1.686, 18.033], [5.789, 6.922, 20.07], [7.257, 8.506, 15.674], [9.31, 6.907, 20.098], [7.578, 0.3, 21.899], [2.269, 5.566, 18.343], [9.338, 5.557, 18.566], [9.327, 8.038, 23.656], [0.555, 8.376, 19.597], [0.454, 6.971, 18.128], [7.579, 4.083, 23.286], [7.442, 9.411, 17.487], [9.327, 5.232, 23.715], [8.033, 4.166, 17.801], [0.578, 4.082, 23.292], [7.549, 6.693, 18.126], [5.827, 2.792, 23.658], [3.962, 1.726, 18.085], [0.578, 0.298, 21.898], [0.58, 5.547, 21.899], [2.326, 2.792, 23.663], [9.33, 6.666, 22.186], [4.069, 8.077, 21.703], [9.268, 9.336, 19.552], [4.077, 5.551, 21.898], [5.811, 1.764, 20.063], [5.859, 4.22, 19.343], [7.446, 8.729, 13.599], [3.046, 3.95, 12.246], [1.621, 5.891, 16.163], [0.513, 4.437, 18.142], [9.592, 6.284, 10.403], [2.854, 7.686, 10.589], [10.348, 2.459, 14.687], [4.362, 7.085, 14.42], [4.109, 2.802, 16.059], [9.393, 0.428, 17.99], [2.328, 1.65, 20.046], [9.103, 7.762, 15.618], [8.162, 5.77, 14.748], [0.663, 7.918, 16.159], [3.774, 4.269, 17.77], [5.818, 0.445, 18.099], [9.072, 1.285, 15.954], [6.221, 6.824, 15.682]]}, "structure_after_r2SCAN": {"cell_angstrom": [10.5, 10.5, 29.0], "elements": "O O O O Si O O Si Si Si O O Si O O O O Si Si O O O O O Si Si O Si O O O O O Si Si Si O Si Si Si Si O O O O O O Si O O O O O O O O O O Si Si Si O O Si O O Si O O O Si O O O Hf O O Hf O O O Hf O O Hf O Hf Hf O O O O Hf Hf Hf O O O Hf Hf O O O O O O O Hf Hf Hf Hf O O Hf Hf O O O O Hf O O Hf Hf O Hf O Hf O O O Hf O O O O O O Hf O O O O O O O O O O Na Dy Dy Dy Dy O O Na Dy O Dy O O", "tags": "010010111110011101101110100110101000000001110010011010100001000001101110212112121222212221121112211222222211111112221111121121121212121222221211111111111111111111", "positions_angstrom": [[6.782, 2.084, 7.52], [7.923, 8.384, 10.852], [2.41, 1.189, 8.318], [6.141, 0.869, 5.28], [2.118, 5.269, 12.165], [6.708, 7.78, 6.549], [5.776, 7.39, 12.004], [10.446, 2.042, 11.023], [0.033, 5.056, 9.857], [6.849, 8.686, 12.092], [1.594, 3.092, 15.212], [4.824, 8.987, 5.401], [7.979, 6.825, 6.967], [4.992, 2.092, 12.013], [4.548, 6.194, 9.928], [1.394, 5.474, 10.692], [10.348, 5.186, 8.202], [2.401, 0.497, 9.777], [8.294, 7.122, 9.877], [9.706, 1.882, 7.923], [1.416, 1.375, 10.655], [2.484, 8.252, 15.102], [10.253, 3.522, 10.297], [5.014, 4.557, 7.717], [5.224, 0.758, 11.108], [10.426, 5.354, 6.587], [1.465, 5.712, 6.135], [1.88, 4.616, 14.823], [2.05, 9.407, 9.411], [2.702, 5.34, 8.413], [1.091, 5.054, 13.411], [10.083, 3.88, 6.03], [10.25, 2.04, 12.566], [9.359, 0.531, 8.757], [7.016, 2.098, 5.907], [4.957, 0.007, 6.009], [5.346, 5.989, 5.459], [6.513, 0.741, 8.377], [1.21, 9.049, 8.041], [5.143, 7.518, 6.068], [9.977, 2.309, 6.376], [7.056, 6.079, 10.082], [4.916, 8.966, 15.123], [3.486, 4.721, 14.635], [9.336, 6.486, 6.091], [7.905, 10.429, 8.396], [3.777, 0.264, 10.574], [2.366, 6.455, 7.286], [0.948, 1.643, 6.041], [5.954, 10.008, 11.777], [6.084, 1.213, 9.832], [7.331, 5.355, 7.156], [3.623, 9.28, 17.397], [8.602, 1.874, 5.567], [4.217, 3.566, 9.92], [1.222, 7.476, 7.831], [6.362, 3.542, 5.507], [3.753, 7.246, 6.932], [2.174, 0.802, 6.721], [5.758, 6.096, 11.035], [5.979, 4.816, 6.437], [10.334, 9.829, 8.316], [5.356, 10.391, 7.606], [4.13, 4.898, 9.034], [1.809, 9.721, 6.693], [3.08, 6.52, 12.432], [4.434, 3.54, 11.547], [3.577, 0.885, 5.901], [9.418, 0.984, 10.288], [5.541, 4.717, 11.869], [3.467, 9.415, 15.731], [8.545, 7.534, 8.287], [7.301, 5.28, 21.599], [9.101, 1.443, 19.714], [2.049, 6.399, 21.896], [2.081, 6.638, 19.673], [5.693, 3.888, 16.027], [9.051, 1.147, 21.897], [0.482, 9.311, 17.419], [7.299, 7.806, 21.407], [9.042, 3.971, 19.729], [3.799, 3.815, 22.996], [3.791, 2.559, 21.412], [5.55, 7.772, 23.358], [2.049, 1.15, 21.897], [7.298, 1.48, 17.846], [5.552, 6.398, 21.89], [3.799, 9.064, 22.994], [2.052, 4.965, 23.425], [5.648, 1.282, 15.747], [2.743, 0.359, 15.656], [0.296, 7.805, 21.409], [7.223, 7.951, 19.247], [2.029, 0.196, 18.029], [3.826, 2.832, 19.322], [5.553, 4.963, 23.419], [0.298, 2.556, 21.414], [8.529, 3.414, 14.781], [7.251, 2.473, 16.017], [5.551, 1.148, 21.895], [9.05, 2.52, 23.367], [2.047, 7.772, 23.365], [5.55, 10.212, 23.422], [2.051, 10.214, 23.423], [3.799, 0.033, 21.603], [7.299, 2.556, 21.411], [2.066, 3.929, 19.577], [5.567, 5.23, 17.51], [7.339, 2.79, 19.36], [0.302, 2.746, 19.313], [3.87, 7.901, 19.234], [5.516, 9.107, 19.342], [2.08, 9.192, 19.438], [0.3, 9.061, 22.994], [7.3, 9.06, 22.992], [9.051, 10.21, 23.424], [3.888, 6.546, 17.637], [0.459, 1.462, 17.696], [5.51, 6.646, 19.754], [7.086, 8.22, 15.52], [9.03, 6.638, 19.798], [7.301, 0.031, 21.605], [2.016, 5.313, 18.079], [9.073, 5.316, 18.268], [9.049, 7.769, 23.362], [0.289, 8.123, 19.33], [0.2, 6.726, 17.855], [7.302, 3.814, 22.992], [7.219, 9.172, 17.296], [9.049, 4.963, 23.421], [7.726, 3.94, 17.546], [0.301, 3.812, 22.998], [7.286, 6.479, 17.815], [5.549, 2.523, 23.363], [3.687, 1.486, 17.816], [0.301, 0.029, 21.604], [0.302, 5.278, 21.605], [2.049, 2.523, 23.369], [9.052, 6.397, 21.892], [3.791, 7.808, 21.409], [9.009, 9.074, 19.324], [3.799, 5.282, 21.604], [5.533, 1.495, 19.766], [5.596, 3.961, 19.114], [7.426, 8.745, 13.544], [2.972, 3.86, 12.099], [1.496, 5.715, 15.937], [0.249, 4.201, 17.832], [9.557, 6.26, 10.387], [2.977, 7.823, 10.705], [10.162, 2.121, 14.696], [4.099, 6.831, 14.453], [3.852, 2.558, 15.815], [9.102, 0.163, 17.78], [2.027, 1.387, 19.75], [8.886, 7.406, 15.415], [7.92, 5.445, 14.531], [0.434, 7.694, 15.924], [3.553, 4.044, 17.538], [5.539, 0.194, 17.836], [8.734, 0.915, 15.722], [6.054, 6.549, 15.38]]}, "notes_on_the_results": {"known_limit": "Where our DFT code holds a lanthanide's 4f shell in the core, it uses pslibrary's PAW files with an added f projector. That projector was set by agreement with VASP, so a repeat in VASP isn't wholly independent. "}, "run_times": ["melt and quench of 2 cells with the learned potential PET-MAD, 64 runs (162 atoms): 2,286 to 7,151 s each on 4 vCPUs (AMD EPYC, Intel Xeon).", "r²SCAN relaxation in our DFT code, 127 runs (162 atoms): 120 to 1,140 s each on 16 vCPUs (AMD EPYC, Intel Xeon).", "HSE06 single point in our DFT code, 4 runs (162 atoms): 818 to 1,476 s each on 16 vCPUs (Intel Xeon)."]}